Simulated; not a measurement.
{"formula": "MgIrCuGa", "space_group": "F-43m", "property": "Mössbauer parameters", "of": {"nucleus": "193Ir"}, "method": {"name": "r²SCAN", "program": "dft", "known_error": "In our tests its isomer shifts missed 7 measured ones by 0.12 mm/s on average, of a range of 2.5, but none was in an alloy."}, "notes": ["The parameters are for atoms at rest. They are calculated with harder PAW data than usual. Velocities are for the γ ray of 73 keV.", "The isomer shift is against Ir metal, from the density at the nucleus by a straight line that is fitted to the measured shifts of 7 sites. So few sites make the known error itself unsure, and five of them are complex ions, which we calculated in salts of our own choice.", "The values leave out spin–orbit coupling."], "structure": {"cell": {"a": 6.075}, "sites": [["Mg", "4a", 0, 0, 0], ["Ir", "4c", 0.25, 0.25, 0.25], ["Cu", "4d", 0.75, 0.75, 0.75], ["Ga", "4b", 0.5, 0.5, 0.5]], "relaxed_in": "r²SCAN", "starting_structure": "a calculated one from the Open Quantum Materials Database"}, "values": {"sites": {"Ir": {"isomer_shift_mm_per_s": 0.44, "quadrupole_splitting_mm_per_s": 0}}}, "ground_state": {"method": "r²SCAN", "program": "dft", "energy_above_hull_meV_per_atom": 78, "magnetic_order": "none"}, "notes_on_the_results": {"notes": ["By Löwdin's projections, Ir's d orbitals hold 8.46 electrons. These counts move charge from anions to cations, so they compare only between sites with like neighbours, and to about 0.03 electron."]}, "run_times": {"this_property": ["r²SCAN single point with electric field gradients, 2 runs (4 atoms, 800 eV cutoff): 42 s (19×19×19 k-mesh) and 88 s (26×26×26 k-mesh) on 4 vCPUs (AMD EPYC).", "r²SCAN single point (4 atoms, 16×16×16 k-mesh): 16 s on 4 vCPUs (AMD EPYC).", "Together these used 9.7 vCPU-minutes."]}}